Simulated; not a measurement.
{"formula": "CeSi", "space_group": "Pnma", "property": "a calculation that gave no result", "of": "relaxed structure and ground state", "method": {"name": "B3LYP", "program": "dft", "in_general": "The crystal is relaxed with density functional theory in a plane-wave PAW code, using B3LYP, a hybrid functional that was fitted to molecules, with a fifth of exact exchange, with spin. DFT starts from a learned potential's guess (PET-MAD or PET-OMat) where that lies near the starting structure, and from the starting structure too where the guess goes far. A few collinear magnetic orders are tried wherever a moment survives, and the relaxation keeps the starting symmetry unless such an order lowers it. All this is at 0 K, for perfectly ordered crystals, without zero-point energy, spin–orbit coupling, a Hubbard U or long-range dispersion forces. Here r²SCAN relaxes each crystal first and searches its magnetic orders. B3LYP then relaxes it again on a coarser k-mesh, and its energy is corrected to the usual mesh by the change that r²SCAN shows between the two. In HSE06, where we tested it, that leaves an error of about 2 meV per atom in an insulator, and up to 20 in a metal. Where both functionals give a crystal no moments and a gap of over 0.15 eV, and r²SCAN shows that the coarser mesh displaces its structure, that is corrected in the same way."}, "notes": ["Its times may leave out other runs that it had begun."], "structure": {"relaxed_in": null, "starting_structure": "a measured one from the Crystallography Open Database", "before_relaxation": {"space_group": "Pnma", "cell": {"a": 8.3, "b": 3.955, "c": 5.952}, "sites": [["Ce", "4c", 0.1794, 0.25, 0.113], ["Si", "4c", 0.0336, 0.25, 0.6205]]}}, "notes_on_the_results": {"notes": ["The electrons did not reach self-consistency."]}, "run_times": {"this_calculation": ["r²SCAN single point, 13 runs (8 atoms): from 26 s (168 k-points, light settings) to 2.6 min (168 k-points, spin-polarised, light settings) on 4 vCPUs (AMD EPYC), summing to 18 min.", "r²SCAN single point, 11 runs (spin-polarised): from 36 s (16 atoms, 90 k-points, light settings) to 30 min (16 atoms, 216 k-points) on 16 vCPUs (AMD EPYC), summing to 67 min.", "r²SCAN relaxation (8 atoms, 210 k-points, spin-polarised, 5 steps): 72 s on 16 vCPUs (AMD EPYC).", "r²SCAN relaxation, 2 runs (16 atoms, spin-polarised): 16 min (120 k-points, 5 steps) and 36 min (216 k-points, 7 steps) on 32 vCPUs (AMD EPYC).", "r²SCAN single point, with its SCF unconverged (32 atoms, 56 k-points, spin-polarised, light settings): 3.9 min on 16 vCPUs (AMD EPYC).", "r²SCAN relaxation, with its SCF unconverged, 2 runs (16 atoms, spin-polarised): 3.2 min (120 k-points) and 4.8 min (216 k-points) on 16 vCPUs (AMD EPYC).", "B3LYP single point, 2 runs (8 atoms, 126 k-points, spin-polarised): 5.0 to 27 min each on 16 vCPUs.", "B3LYP single point (16 atoms, 63 k-points, spin-polarised): 49 min on 32 vCPUs (AMD EPYC).", "PBEsol+U single point, 4 runs (spin-polarised): from 9 s (8 atoms, 18 k-points) to 6.3 min (16 atoms, 8 k-points) on 4 vCPUs, summing to 12 min.", "PBEsol+U search for the lowest filling of the orbitals, 2 runs (spin-polarised, light settings): 27 s (8 atoms, 18 k-points) and 2.4 min (16 atoms, 8 k-points) on 4 vCPUs.", "B3LYP single point, with its SCF unconverged, 2 runs (16 atoms, 63 k-points, spin-polarised): 4.2 to 7.2 min each on 32 vCPUs (AMD EPYC).", "B3LYP relaxation, with its SCF unconverged, 2 runs (8 atoms, 126 k-points, spin-polarised): 2.9 to 6.1 min each on 16 vCPUs (Intel Xeon).", "Together these used 94 vCPU-hours."]}}